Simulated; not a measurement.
{"formula": "Ca5AuZn2", "space_group": "I4/mcm", "property": "surface energy and work function", "of": {"face": "(0 0 1)", "termination": "half a plane of Au, with 2 Ca at 1.60 Å beneath it as cut"}, "method": {"name": "r²SCAN on a slab", "program": "dft", "known_error": "In our r²SCAN tests, work functions were 0.2 eV too low on average and up to 0.7 (37 faces of 16 crystals), and five elements' mean surface energies within 21% of measurement; compounds' are untested."}, "notes": ["The surface stress is rough: in our test on one face of a metal, it went from 0.8 to 1.9 N/m with the mesh and the thickness.", "The cut leaves half of one plane on each side, and a face that ends in a whole plane can have very different values.", "The cut breaks 21.0 Ca–Ca (3.56 to 4.16 Å) and 17.5 Ca–Au (3.21 to 3.99 Å) bonds per nm², for the two new faces together.", "The slab is bare and stoichiometric. A learned potential (PET-OMat) chose its cut and starting positions, from which r²SCAN relaxed it, with its middle held. A reconstruction may have been missed, and no other thickness was tried.", "The values leave out spin–orbit coupling."], "structure": {"cell": {"a": 7.557, "c": 15.951}, "sites": [["Ca", "4c", 0, 0, 0], ["Ca", "16l", 0.1761, 0.6761, 0.1499], ["Au", "4a", 0, 0, 0.25], ["Zn", "8h", 0.3863, 0.8863, 0]], "relaxed_in": "r²SCAN", "starting_structure": "a calculated one from the Alexandria database", "slab": {"atoms": 32, "thickness_A": 16.0, "surface_cell": {"a": 7.56, "b": 7.56, "gamma": 90.0}}}, "values": {"surface_energy_J_per_m2": 0.66, "work_function_eV": 3.04, "tensile_surface_stress_averaged_over_directions_N_per_m": -1.3, "outer_atoms_move_out_from_slab_middle_A": {"Au": -0.99}}, "ground_state": {"method": "r²SCAN", "program": "dft", "energy_above_hull_meV_per_atom": 14, "magnetic_order": "none"}, "notes_on_the_results": {"notes": ["Relaxing forms new Ca–Au bonds of 2.99 Å in place of severed ones.", "Another cut of this face gives 0.68 J/m², as the mean of its two sides."]}, "run_times": {"this_property": ["The learned potential PET-OMat, first guess at the structure, which DFT may not use (16 atoms): 7 s on 4 vCPUs (AMD EPYC).", "The learned potential PET-OMat, screening and relaxations of candidate slabs, 3 runs (at most 112 atoms): from 66 s (1 face) to 4.9 min (13 faces) on 16 vCPUs (AMD EPYC), summing to 7.4 min.", "r²SCAN relaxation in a fixed cell, 7 runs (cell with vacuum): from 33 s (32 atoms, 16 k-points, 4 steps) to 8.5 min (64 atoms, 12 k-points, 8 steps) on 16 vCPUs, summing to 19 min.", "r²SCAN single point, 11 runs: from 33 s (32 atoms, 36 k-points, cell with vacuum) to 3.2 min (16 atoms, 480 k-points) on 16 vCPUs, summing to 17 min.", "Together these used 11 vCPU-hours.", "These runs were for 7 cuts of its faces together."]}}